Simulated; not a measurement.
{"formula": "YPtSb", "space_group": "F-43m", "property": "vacancy", "of": {"defect": "Y vacancy", "charge": 0}, "method": {"name": "r²SCAN supercell, relaxed in a fixed cell", "program": "dft", "known_error": "In 25 pure metals the vacancy's energy was 0.3 eV from the measured one on average and up to 1.1 eV off, and five vacancies other than O's in compounds with a gap were 0.2 to 1.1 eV too low; no alloy or metallic compound was checked, and of magnetic compounds only two oxides, whose O vacancies were 0.3 and 0.9 eV too high."}, "notes": ["It is in a supercell of 60 atoms that repeats every 12.3 Å.", "In the compound the chemical potential of Y is at most its element's, and wherever it is lower, the vacancy costs less by as much.", "This functional tends to spread holes that may really be localised, with a distortion and a deep level, and no starting structure was made to localise a single one.", "Only the neutral defect was calculated, though in a crystal with a gap a charged one may cost less.", "The values leave out spin–orbit coupling.", "The remaining notes are on the crystal's structure and ground state.", "The ground state's two gaps alone don't show whether spin–orbit coupling has inverted the bands.", "With spin–orbit coupling a gap in r²SCAN is usually too narrow, unless the bands are inverted, so it needn't be nearer the real one than the gap without."], "caution": "Some of these results are doubtful; see the notes after them.", "values": {"formation_energy_with_its_atom_put_in_its_element_eV": 4.24, "the_same_with_no_atom_moved_eV": 4.68, "element_as": "hcp Y (space group P6_3/mmc, ferromagnetic in r²SCAN, unlike the real metal; the moments lower that metal by about 40 meV per Y atom)", "change_of_net_moment_muB": null}, "structure": {"cell": {"a": 6.585}, "sites": [["Y", "4a", 0, 0, 0], ["Pt", "4c", 0.25, 0.25, 0.25], ["Sb", "4b", 0.5, 0.5, 0.5]], "relaxed_in": "r²SCAN", "starting_structure": "a measured one from the Crystallography Open Database"}, "ground_state": {"method": "r²SCAN", "program": "dft", "energy_above_hull_meV_per_atom": 0, "magnetic_order": "none"}, "notes_on_the_results": {"notes": ["Relaxing moves the nearest atoms: 4 Pt by 0.06 Å outwards; 6 Sb by 0.12 Å inwards.", "It has no moment in this cell, where both spins share an odd number of electrons equally, though a lone vacancy would have at least one unpaired. The crystal's gap in r²SCAN is 0.46 eV, and the vacancy leaves 3.0 holes in the valence band or near it. Electrons or holes crowd the band of so small a cell, and an estimate of that, 0.76 eV, has been taken off the energy. Even so, the vacancy's energy can lie 0.5 eV from a lone one's.", "A learned potential (PET-OMat) gave DFT its first guess, and found no other low minimum by pushing the atoms around this vacancy. Two further starting structures for DFT had a new bond between two of the vacancy's anions, or one anion moved into the empty site. Those gave no clearly lower form. Also relaxed: the same site from a starting structure with an anion in the empty site, 3.04 eV higher (its largest move is Sb's 3.07 Å, its shortest new contact is Pt–Sb at 2.79 Å and its highest filled level lies about 0.1 eV above the valence band).", "The remaining notes are on the crystal's structure and ground state.", "Without spin–orbit coupling, a narrow gap in r²SCAN of a compound of Sb, Te, Hg or Tl can be too wide as well as too narrow."]}, "run_times": {"this_property": ["The learned potential PET-OMat, relaxations of a supercell with a vacancy (59 atoms, 1 defect position): 35 s on 16 vCPUs (AMD EPYC).", "r²SCAN relaxation in a fixed cell, 5 runs (2×2×2 k-mesh): from 15 s (59 atoms, 4 steps) to 2.2 min (59 atoms, spin-polarised, 4 steps) on 16 vCPUs (AMD EPYC), summing to 4.6 min.", "r²SCAN single point, 8 runs (59 atoms): from 17 s (2×2×2 k-mesh) to 85 s (2×2×2 k-mesh, spin-polarised) on 16 vCPUs (AMD EPYC), summing to 6.5 min.", "r²SCAN single point, 2 runs (3 atoms): 6 s (160 k-points) and 7 s (540 k-points) on 4 vCPUs (AMD EPYC).", "Together these used 3.1 vCPU-hours.", "Its runs, timed or not, include those on the perfect crystal, but not any shared ones behind its element's energy."]}}